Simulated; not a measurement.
{"formula": "MgWO4", "space_group": "C2/c", "property": "electric field gradients and quadrupole couplings", "method": {"name": "r²SCAN", "program": "dft", "known_error": "In our tests on 74 crystals, 83 quadrupole couplings of various elements lay typically 10% from the measured ones, and within 25% four times in five, though small ones can be far off."}, "notes": ["The gradients are for atoms at rest. Vzz is the tensor's principal value of largest size. A coupling is the size of eQVzz/h, for the isotope's tabulated quadrupole moment Q (Stone, IAEA, INDC(NDS)-0833, 2021). A site's number counts its element's sites in the structure's order.", "Spin–orbit coupling is left out, which can move the gradients at and beside W. In our tests it moved some heavy elements' by next to nothing, and Bi's in Bi₂Se₃ by over half.", "We haven't compared a gradient at W with measurement, so the known error doesn't cover it.", "The remaining notes are on the crystal's structure and ground state.", "In a wide-gap oxide of Ti, V, Nb, Ta, Mo or W, the gap in r²SCAN is typically 0 to 15% below the measured edge of absorption, by our tests."], "caution": "Some of these results are doubtful; see the notes after them.", "structure": {"cell": {"a": 10.778, "b": 5.69, "c": 4.845, "beta": 113.28}, "sites": [["Mg", "4c", 0.25, 0.25, 0], ["W", "4e", 0, 0.1932, 0.25], ["O", "8f", 0.1037, 0.0997, 0.653], ["O", "8f", 0.1249, 0.3759, 0.2068]], "relaxed_in": "r²SCAN", "starting_structure": "a calculated one from the Open Quantum Materials Database"}, "values": {"sites": {"Mg": {"Vzz_1e21_V_per_m2": 4.13, "asymmetry": 0.62, "Vzz_axis": "at 88° to its shortest bond (to O)", "isotope": "25Mg", "quadrupole_coupling_size_MHz": 19.8, "highest_NQR_line_MHz": 5.59}, "W": {"Vzz_1e21_V_per_m2": 25.4, "asymmetry": 0.62}, "O1": {"Vzz_1e21_V_per_m2": 3.61, "asymmetry": 0.85, "isotope": "17O", "quadrupole_coupling_size_MHz": 2.24, "highest_NQR_line_MHz": 0.606}, "O2": {"Vzz_1e21_V_per_m2": 0.88, "asymmetry": 0.73, "isotope": "17O", "quadrupole_coupling_size_MHz": 0.547, "highest_NQR_line_MHz": 0.151}}}, "ground_state": {"method": "r²SCAN", "program": "dft", "energy_above_hull_meV_per_atom": 92, "magnetic_order": "none"}, "notes_on_the_results": {"notes": ["Where the asymmetry is near 1, Vzz's sign and axis say little.", "The remaining notes are on the crystal's structure and ground state.", "The crystal lies 92 meV per atom above another structure of this formula, a measured one (COD 9013903) in space group P2/c."]}, "run_times": {"this_property": ["r²SCAN single point with electric field gradients (12 atoms, 300 k-points): 9 s on 4 vCPUs (AMD EPYC)."]}}